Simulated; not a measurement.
{"formula": "La5InSn2", "space_group": "I4/mcm", "property": "relaxed structure and formation energy", "method": {"name": "r²SCAN", "program": "dft", "known_error": "On alloys and other crystals with few anions or none in our tests, it missed measured formation enthalpies by 0.05 eV per atom and volumes by 1.5% on average. Its competing phases and elements may have used any of our builds. Put on one zero, their energies agreed within 0.13 meV per atom in nine of ten, but about one magnetic run in fifty ended in another state."}, "notes": ["A learned potential took the relaxation's first steps, and DFT finished it. No distortion of lower symmetry was looked for, except any that an order of spins or orbitals brings, so the crystal may be unstable against one.", "The values with spin–orbit coupling rest on a further run, with no atom moved and the spins started along c. All the others leave it out.", "The hull is built from a list of measured and predicted phases of these elements, in the same method. Most of those were relaxed by a learned potential and then loosely by DFT, which in a few left the potential's cell as it was.", "The states at the Fermi level are averaged over about 0.1 eV.", "A label such as La1 counts that element's sites, in the structure's order.", "The formation energy is relative to double hcp La, tetragonal In and grey Sn.", "r²SCAN puts grey tin, the reference for Sn, about 0.1 eV per atom too far below white tin, the metal (against the real difference in Mehl et al., arXiv:2010.07168). So a metal's formation energy can be about 0.1 eV too high for each Sn atom, as our fit to measured intermetallics also finds, with a wide scatter. That changes its energy above the hull only where elemental Sn is a competing phase."], "caution": "Some of these results are doubtful; see the notes after them.", "values": {"formation_energy_eV_per_atom": -0.71, "energy_above_hull_meV_per_atom": 33, "cohesive_energy_eV_per_atom": 4.28, "band_gap_eV": 0.0, "states_at_fermi_level_per_eV_per_atom": 0.74, "unenhanced_sommerfeld_coefficient_mJ_per_K2_per_mol_of_atoms": 1.74, "density_g_per_cm3": 6.46, "volume_Å3_per_atom": 33.62, "magnetic_order": "ferromagnetic", "kind_of_order_is_decided_in_this_method": false, "net_moment_μB_per_formula_unit": 1.86, "formation_energy_with_spin_orbit_eV_per_atom": -0.714, "band_gap_with_spin_orbit_eV": 0.0, "states_at_fermi_level_with_spin_orbit_per_eV_per_atom": 0.75, "dimensions_of_bonding": 3, "is_polar": false, "nearest_neighbours_Å": {"Sn–Sn": 3.16, "La–Sn": 3.27, "La–In": 3.51}, "neighbours": {"La1": "4 Sn at 3.38 Å, 2 In at 3.62 Å and 8 La at 3.87 Å", "La2": "3 Sn (1 at 3.27 and 2 at 3.39 Å), 6 La at 3.49 to 4.14 Å and 2 In at 3.51 Å", "In": "10 La (8 at 3.51 and 2 at 3.62 Å)", "Sn": "1 Sn at 3.16 Å and 8 La (2 at 3.27, 2 at 3.38 and 4 at 3.39 Å)"}, "lowest_mixture_of_other_formulas": [{"formula": "La3InSn", "space_group": "Fmm2", "share_of_atoms": 0.5, "formation_energy_eV_per_atom": -0.735, "structure_is_by_analogy": true}, {"formula": "La5Sn3", "space_group": "P6_3/mcm", "share_of_atoms": 0.4, "formation_energy_eV_per_atom": -0.832, "structure_is_from": "the Materials Project"}, {"formula": "La3In", "space_group": "P6_3/mmc", "share_of_atoms": 0.1, "formation_energy_eV_per_atom": -0.392, "structure_is_by_analogy": true}], "energy_above_that_mixture_meV_per_atom": 29}, "structure": {"cell": {"a": 8.618, "c": 14.484}, "sites": [["La", "4c", 0, 0, 0], ["La", "16l", 0.17, 0.67, 0.1499], ["In", "4a", 0, 0, 0.25], ["Sn", "8h", 0.3704, 0.8704, 0]], "relaxed_in": "r²SCAN", "before_relaxation": {"source": "a calculated one from the Alexandria database", "space_group": "I4/mcm", "cell": {"a": 8.576, "c": 14.455}, "sites": [["La", "4c", 0, 0, 0], ["La", "16l", 0.1721, 0.6721, 0.1504], ["In", "4a", 0, 0, 0.25], ["Sn", "8h", 0.3726, 0.8726, 0]]}}, "notes_on_the_results": {"notes": ["The crystal lies 33 meV per atom above another structure of this formula, one built by analogy with a form of La₅GaSn₂, in space group I4/mcm too but with its atoms arranged differently. That structure has a formation energy of −0.744 eV per atom and 33.1 Å³ per atom, and is listed with 16 atoms in its primitive cell. On its own mesh of k-points, that structure's gap is zero in r²SCAN.", "The La₃In in the mixture lies 6 meV per atom below a measured form, which is in space group Pm-3m (COD 1538828).", "The relaxed crystal is itself among the listed phases, one from Alexandria.", "The magnetic order is undecided, since a rougher run with opposed spins, which are slight within the atomic spheres, ended near or below parallel spins and wasn't followed up. DFT often gives a metal weak moments that the real one lacks, so this one's may not be real."]}, "run_times": {"relaxation_and_ground_state": ["The learned potential PET-MAD, first guess at the structure, which DFT may not use (16 atoms): 13 s on 4 vCPUs (AMD EPYC).", "r²SCAN single point, 2 runs (16 atoms): 11 s (16 k-points, spin-polarised) and 22 s (5×5×5 k-mesh, light settings) on 4 vCPUs.", "r²SCAN single point, 15 runs: from 13 s (16 atoms, 200 k-points) to 2.7 min (16 atoms, 5×5×5 k-mesh, spin-polarised, light settings) on 16 vCPUs, summing to 16 min.", "r²SCAN relaxation, 2 runs (16 atoms, 75 k-points, 6 steps): 20 s and 38 s (spin-polarised) on 16 vCPUs (Intel Xeon).", "r²SCAN single point with band energies (16 atoms, 200 k-points, bands at 61 k-points, spin-polarised): 41 s on 16 vCPUs (AMD EPYC).", "r²SCAN single point with density of states (16 atoms, 32 k-points, 256-point k-mesh for the density of states, spin-polarised): 34 s on 16 vCPUs (Intel Xeon).", "r²SCAN+SOC single point with density of states (16 atoms, 32 k-points, 256-point k-mesh for the density of states): 98 s on 16 vCPUs (Intel Xeon).", "Together these used 5.5 vCPU-hours."]}}